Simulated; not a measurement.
{"formula": "Pb2P2O7", "space_group": "P-1", "property": "effective masses", "method": {"name": "r²SCAN without spin–orbit coupling or phonons, as the bare bands' conductivity masses, averaged over each edge's carriers at 300 K", "program": "The DFT code and BoltzTraP2 26.3.1"}, "notes": ["A carrier's mass is the harmonic mean over directions.", "The distance to the next band is the least at one k-point, among the states within 0.1 eV of the edge.", "Spin–orbit coupling on its heavy atoms can change the masses markedly.", "Coordinates of k are in the reciprocal axes of the conventional cell.", "The remaining notes are on the crystal's structure and ground state.", "The gap in r²SCAN is typically 20 to 30% too narrow, by our tests.", "With spin–orbit coupling a gap in r²SCAN is usually too narrow, so it needn't be nearer the real one than the gap without."], "caution": "Some of these results are doubtful; see the notes after them.", "values": {"electron_mass_mₑ": 0.99, "electron_masses_by_direction_mₑ": {"at 20° from b": 0.63, "at 32° from a": 1.2, "at 10° from [10−1]": 1.7}, "electron_density_of_states_mass_mₑ": 1.0, "effective_density_of_conduction_states_at_300_K_per_cm3": 2.7e+19, "conduction_bottom_at": "zone-boundary point k = (0.5, 0.5, 0.5)", "distance_to_the_next_conduction_band_eV": 0.11, "hole_mass_mₑ": 10, "hole_masses_by_direction_mₑ": {"at 23° from b": 5.8, "at 24° from [1−10]": 13, "at 12° from the normal to the ab plane": 27}, "hole_density_of_states_mass_mₑ": 10, "effective_density_of_valence_states_at_300_K_per_cm3": 8.3e+20, "valence_top_at": "near k = (0.34, 0.12, 0.01)", "distance_to_the_next_valence_band_eV": 0.01}, "structure": {"cell": {"a": 6.973, "b": 6.999, "c": 12.829, "alpha": 83.16, "beta": 89.39, "gamma": 89.67}, "sites": [["Pb", "2i", 0.091, 0.31, 0.1453], ["Pb", "2i", 0.2467, 0.702, 0.3504], ["Pb", "2i", 0.3252, 0.2885, 0.8589], ["Pb", "2i", 0.3496, 0.8757, 0.6328], ["P", "2i", 0.1677, 0.8013, 0.0855], ["P", "2i", 0.1844, 0.1987, 0.4102], ["P", "2i", 0.2321, 0.3956, 0.5984], ["P", "2i", 0.4208, 0.7912, 0.8997], ["O", "2i", 0.008, 0.6819, 0.0434], ["O", "2i", 0.0102, 0.1336, 0.3558], ["O", "2i", 0.0879, 0.9663, 0.1379], ["O", "2i", 0.089, 0.4199, 0.6858], ["O", "2i", 0.1097, 0.2871, 0.5149], ["O", "2i", 0.2937, 0.8935, 0.9852], ["O", "2i", 0.2914, 0.6443, 0.8566], ["O", "2i", 0.2999, 0.3544, 0.3437], ["O", "2i", 0.3039, 0.6685, 0.154], ["O", "2i", 0.3013, 0.5835, 0.5387], ["O", "2i", 0.3173, 0.0297, 0.4489], ["O", "2i", 0.3947, 0.2599, 0.6383], ["O", "2i", 0.4039, 0.2989, 0.0433], ["O", "2i", 0.4703, 0.9571, 0.8175]], "relaxed_in": "r²SCAN", "starting_structure": "a measured one from the Crystallography Open Database"}, "ground_state": {"method": "r²SCAN", "program": "dft", "energy_above_hull_meV_per_atom": 0, "magnetic_order": "none"}, "notes_on_the_results": {"notes": ["HSE06 puts the valence top at zone-boundary point k = (0.5, 0, 0), so the holes' masses may differ from these.", "The remaining notes are on the crystal's structure and ground state.", "The ground state's band edges weren't searched for again with spin–orbit coupling, so its gap with that may be too wide."], "on_the_method": {"known_error": "We have no test on bands as narrow as its holes', whose masses depend strongly on the functional, and whose real carriers often hop as small polarons."}}, "run_times": {"this_property": ["r²SCAN single point with band energies, 6 runs (44 atoms, 16 k-points): from 8 s (bands at 1 k-point) to 2.2 min (bands at 320 k-points) on 16 vCPUs (AMD EPYC), summing to 5.8 min.", "BoltzTraP2, band interpolation and Boltzmann transport (44 atoms, 10 bands, 570 irreducible k-points): 11 s on 4 vCPUs (AMD EPYC).", "Together these used 94 vCPU-minutes."]}}